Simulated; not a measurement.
{"material": "amorphous SiO₂/largely crystalline HfO₂ with an oxide layer of 50% B and 50% Ra", "family": "dipole layers between amorphous silica and largely crystalline hafnia", "design": {"dopant": "Ra", "codopant": "B", "share": 50}, "added_cations_1e14_per_cm2": {"B": 3.63, "Ra": 3.63}, "method": "Learned potentials made this structure. NEP89 quenched the two films, and PET-MAD relaxed them, and then, with every mass set to 25 u, melted the middle of the stack at 5000 K, held it at 3200 K for 4.5 ps, cooled it to 1400 K in 9 ps and then to 100 K, and relaxed it. r²SCAN at 500 eV (PAW, Γ point, dipole correction) then relaxed it for up to 12 steps, towards 0.12 eV/Å. Atoms tagged 0 stayed where the potentials put them, and those tagged 2 moved as one body. The undoped stacks' and crystalline oxides' values were calculated beforehand in the DFT code, with the same PAW files. A threshold shift is the vacuum step of a blank, which is the same stack with a layer of HfO₂, less this stack's.", "check_against_measurements": "This method missed its check: for six elements, differences between mean shifts were 0.32 V off, where 0.25 was allowed and predicting no change gives 0.44. That supports a large change's direction, and not its size. The other quantities are unchecked. No measured shift was compared for B. No measured shift was compared for Ra.", "limits": "There is no silicon channel, gate metal or fixed charge, and the layer was put at the interface by hand. The potentials have no explicit long-range electrostatics. PET-MAD's energies favour large dipoles more than r²SCAN's do, so it probably exaggerates differences between layers. The slab's free faces can set its gap. The melt's height is fixed by an assumed volume for each oxide, which the added thickness mostly repeats.", "note": "This is one small glass. Its step scatters from glass to glass by 0.6 to 1.2 V, depending on the layer, so only the mean of many is a prediction. A state's shares are as the DFT code divides it among the atoms, and another division would give other shares.", "zero_of_the_shifts": "The blank only adds HfO₂ to HfO₂, which should shift nothing, yet its vacuum step lies 0.26 ± 0.05 V from that of the stack with no layer, for an unknown cause. So the zero of these shifts is unsure by about that much, and those from the blank were mostly more negative than the measured ones.", "threshold_shift_of_all_cells_V": {"mean": -0.933, "standard_error": 0.08, "cells": 128, "mean_from_the_stack_with_no_layer": -0.669}, "r2SCAN": {"vacuum_step_hafnia_less_silica_eV": -0.451, "slab_gap_eV": 3.973, "highest_filled_state_shares": {"O": 0.92, "Si": 0.03, "Hf": 0.0, "B": 0.0, "Ra": 0.04}, "lowest_empty_state_shares": {"O": 0.43, "Si": 0.02, "Hf": 0.54, "B": 0.0, "Ra": 0.01}, "threshold_shift_V": -0.826, "largest_force_left_eV_per_angstrom": 1.588, "dopants": {"B": {"effective_coordination_number": 2.95, "oxygen_bond_angstrom": 1.381, "share_of_its_oxygens_on_Si": 0.17, "share_of_its_oxygens_on_Hf": 0.67}, "Ra": {"effective_coordination_number": 6.16, "oxygen_bond_angstrom": 2.836, "share_of_its_oxygens_on_Si": 0.26, "share_of_its_oxygens_on_Hf": 0.65}}, "Si_O_Si_bridges": 46, "oxygens_on_one_Si": 4, "O_O_bonds": 0}, "structure_from_the_learned_potentials": {"cell_angstrom": [10.5, 10.5, 29.0], "elements": "O O O O O O Si O Si Si Si O O O O O Si Si Si O O O O O O Si Si Si O O O Si O O O O Si O O O O Si O O O O Si Si O O Si Si O O Si O O O O O Si Si Si Si O O O Si O O O Si O O Hf O O Hf Hf Hf O O O Hf O O O O Hf O O O Hf O O Hf O O O O Hf O Hf O O Hf O O O O O O Hf Hf Hf O Hf Hf O O O Hf Hf O Hf O O O Hf O Hf O O O O O O O O Hf Hf O O Hf B Ra O O Ra O Ra O O O B Ra O B O B O O", "tags": "010001100100101110101101100111011110100001101111011100001100000110101010222211121121122122122121222111221222211122111111122211121211212121222211111111111111111111", "positions_angstrom": [[2.609, 7.785, 8.058], [5.798, 5.772, 11.48], [5.663, 5.964, 8.275], [4.306, 8.141, 6.11], [8.296, 1.01, 5.947], [4.631, 7.723, 10.321], [8.366, 10.404, 10.834], [8.242, 5.737, 7.27], [5.286, 4.387, 8.209], [8.679, 3.055, 11.008], [10.488, 8.053, 6.224], [6.395, 3.799, 7.2], [2.022, 3.269, 12.559], [2.153, 3.563, 5.49], [5.403, 3.768, 9.688], [1.457, 9.898, 8.91], [0.834, 4.177, 11.817], [8.825, 5.439, 5.784], [1.329, 8.277, 8.842], [3.838, 4.085, 7.547], [5.26, 0.486, 10.405], [3.163, 7.053, 12.372], [0.274, 1.742, 5.78], [8.275, 1.509, 10.965], [3.153, 9.583, 11.332], [6.728, 1.001, 6.277], [0.624, 3.317, 6.024], [3.87, 0.496, 11.215], [7.326, 7.037, 9.69], [9.899, 10.111, 10.389], [6.477, 1.127, 7.905], [5.986, 0.05, 9.032], [9.908, 3.41, 12.03], [7.346, 9.888, 9.661], [4.635, 3.651, 12.166], [6.797, 8.0, 7.294], [0.298, 3.386, 9.14], [1.538, 8.068, 5.706], [9.853, 0.628, 7.975], [2.889, 5.972, 6.035], [6.051, 10.086, 5.853], [1.886, 6.61, 13.383], [0.724, 1.889, 9.623], [4.785, 4.361, 5.13], [3.148, 1.851, 10.597], [1.108, 4.325, 10.21], [3.4, 2.612, 12.023], [0.255, 0.397, 9.266], [9.567, 6.902, 5.486], [9.203, 3.545, 9.529], [3.171, 7.978, 11.045], [6.114, 7.214, 10.806], [9.976, 4.324, 5.454], [4.895, 9.647, 8.175], [7.15, 6.618, 8.088], [6.222, 2.207, 5.293], [2.607, 5.806, 14.586], [0.885, 5.58, 12.554], [7.487, 4.775, 5.021], [0.604, 3.731, 7.579], [3.409, 4.463, 6.013], [5.507, 8.925, 6.856], [6.265, 3.812, 5.579], [5.815, 4.2, 11.189], [1.076, 7.909, 13.752], [0.049, 7.833, 7.876], [7.326, 3.77, 11.52], [2.859, 7.511, 6.475], [6.53, 8.059, 12.126], [9.984, 9.557, 5.875], [1.726, 7.681, 10.309], [9.77, 0.587, 6.368], [8.86, 3.588, 21.965], [1.867, 8.839, 21.972], [7.11, 10.253, 22.45], [3.61, 1.193, 23.979], [0.196, 4.749, 20.374], [3.45, 0.746, 18.732], [1.888, 3.379, 19.828], [5.362, 2.34, 23.553], [7.333, 8.708, 14.278], [9.285, 9.84, 18.076], [3.616, 8.884, 23.93], [0.055, 0.916, 18.383], [3.843, 7.39, 16.947], [1.863, 6.117, 22.162], [7.113, 6.444, 23.974], [1.522, 7.244, 18.193], [7.112, 5.003, 22.449], [1.863, 3.589, 21.968], [7.102, 2.119, 20.271], [5.365, 3.586, 21.966], [3.611, 10.252, 22.453], [4.614, 9.404, 18.054], [8.862, 8.837, 21.968], [7.245, 5.848, 18.449], [0.113, 6.443, 23.976], [5.36, 0.866, 22.164], [7.112, 1.194, 23.975], [0.106, 10.095, 20.279], [0.033, 6.006, 18.868], [1.709, 4.772, 18.269], [8.861, 2.34, 23.55], [3.613, 3.635, 23.924], [3.583, 9.935, 20.324], [1.864, 7.588, 23.554], [1.862, 0.867, 22.164], [0.111, 1.195, 23.977], [3.614, 6.442, 23.975], [1.949, 2.049, 18.188], [0.078, 7.509, 20.244], [3.692, 4.656, 20.05], [0.112, 10.254, 22.453], [3.612, 5.003, 22.448], [8.984, 8.842, 19.791], [7.031, 9.347, 20.069], [5.403, 2.998, 19.871], [3.386, 6.048, 18.43], [7.267, 4.835, 20.291], [1.755, 10.007, 18.276], [9.045, 4.6, 18.298], [5.363, 7.589, 23.55], [1.862, 2.34, 23.552], [0.111, 8.885, 23.928], [5.152, 8.537, 19.878], [10.079, 3.384, 15.862], [4.318, 4.585, 17.056], [8.862, 0.864, 22.162], [1.744, 8.634, 19.832], [5.36, 8.837, 21.965], [8.117, 3.541, 16.61], [5.59, 6.848, 18.866], [5.363, 6.115, 22.16], [0.066, 2.257, 19.927], [7.11, 8.886, 23.925], [3.517, 2.104, 20.242], [7.112, 3.637, 23.926], [5.088, 1.68, 18.264], [0.109, 3.636, 23.923], [0.112, 5.004, 22.45], [8.863, 7.589, 23.553], [8.863, 6.116, 22.162], [3.381, 7.405, 19.979], [8.716, 3.203, 19.885], [9.794, 2.016, 15.709], [2.225, 3.489, 15.62], [7.434, 5.494, 16.472], [4.678, 9.19, 15.675], [5.347, 6.676, 14.591], [8.129, 9.789, 12.294], [6.955, 10.479, 16.429], [6.286, 3.939, 18.177], [6.089, 3.2, 15.982], [8.742, 7.194, 18.569], [4.352, 8.656, 16.843], [0.726, 8.787, 15.928], [8.745, 2.105, 18.044], [7.359, 8.856, 12.962], [8.482, 1.839, 15.352], [5.479, 3.862, 16.993], [3.904, 1.204, 12.738], [0.154, 1.054, 16.189]]}, "structure_after_r2SCAN": {"cell_angstrom": [10.5, 10.5, 29.0], "elements": "O O O O O O Si O Si Si Si O O O O O Si Si Si O O O O O O Si Si Si O O O Si O O O O Si O O O O Si O O O O Si Si O O Si Si O O Si O O O O O Si Si Si Si O O O Si O O O Si O O Hf O O Hf Hf Hf O O O Hf O O O O Hf O O O Hf O O Hf O O O O Hf O Hf O O Hf O O O O O O Hf Hf Hf O Hf Hf O O O Hf Hf O Hf O O O Hf O Hf O O O O O O O O Hf Hf O O Hf B Ra O O Ra O Ra O O O B Ra O B O B O O", "tags": "010001100100101110101101100111011110100001101111011100001100000110101010222211121121122122122121222111221222211122111111122211121211212121222211111111111111111111", "positions_angstrom": [[2.609, 7.785, 8.058], [5.747, 5.805, 11.447], [5.663, 5.964, 8.275], [4.306, 8.141, 6.11], [8.296, 1.01, 5.947], [4.568, 7.739, 10.274], [8.342, 10.445, 10.864], [8.242, 5.737, 7.27], [5.286, 4.387, 8.209], [8.683, 3.095, 10.993], [10.488, 8.053, 6.224], [6.395, 3.799, 7.2], [2.039, 3.346, 12.566], [2.153, 3.563, 5.49], [5.422, 3.769, 9.682], [1.436, 9.912, 8.889], [0.848, 4.225, 11.793], [8.825, 5.439, 5.784], [1.322, 8.293, 8.828], [3.838, 4.085, 7.547], [5.242, 0.539, 10.377], [3.074, 7.17, 12.371], [0.274, 1.742, 5.78], [8.258, 1.557, 10.944], [3.122, 9.649, 11.256], [6.728, 1.001, 6.277], [0.624, 3.317, 6.024], [3.854, 0.554, 11.191], [7.302, 7.053, 9.681], [9.878, 10.151, 10.422], [6.477, 1.127, 7.905], [5.985, 0.056, 9.032], [9.932, 3.431, 11.997], [7.343, 9.922, 9.672], [4.662, 3.654, 12.153], [6.797, 8.0, 7.294], [0.307, 3.392, 9.141], [1.538, 8.068, 5.706], [9.853, 0.628, 7.975], [2.889, 5.972, 6.035], [6.051, 10.086, 5.853], [1.669, 6.831, 13.284], [0.721, 1.893, 9.622], [4.785, 4.361, 5.13], [3.136, 1.921, 10.592], [1.136, 4.337, 10.183], [3.402, 2.655, 12.035], [0.236, 0.404, 9.28], [9.567, 6.902, 5.486], [9.214, 3.569, 9.51], [3.127, 8.034, 11.013], [6.057, 7.243, 10.774], [9.976, 4.324, 5.454], [4.895, 9.647, 8.175], [7.15, 6.618, 8.088], [6.222, 2.207, 5.293], [2.308, 6.206, 14.612], [0.833, 5.642, 12.486], [7.487, 4.775, 5.021], [0.604, 3.731, 7.579], [3.409, 4.463, 6.013], [5.507, 8.925, 6.856], [6.265, 3.812, 5.579], [5.821, 4.237, 11.182], [0.817, 8.124, 13.431], [0.049, 7.833, 7.876], [7.349, 3.846, 11.49], [2.859, 7.511, 6.475], [6.439, 8.133, 12.049], [9.984, 9.557, 5.875], [1.682, 7.706, 10.29], [9.77, 0.587, 6.368], [8.466, 4.042, 21.833], [1.473, 9.293, 21.84], [6.716, 10.707, 22.318], [3.216, 1.647, 23.847], [-0.191, 5.242, 20.233], [3.072, 1.261, 18.634], [1.479, 3.866, 19.688], [4.968, 2.794, 23.421], [6.578, 9.236, 14.148], [8.844, 10.367, 17.964], [3.221, 9.338, 23.798], [-0.352, 1.384, 18.2], [3.54, 7.967, 16.838], [1.469, 6.571, 22.03], [6.719, 6.898, 23.842], [1.167, 7.75, 18.037], [6.718, 5.457, 22.317], [1.468, 4.043, 21.836], [6.692, 2.603, 20.124], [4.971, 4.04, 21.834], [3.217, 10.706, 22.321], [4.329, 9.952, 17.978], [8.468, 9.291, 21.836], [6.866, 6.328, 18.33], [-0.281, 6.897, 23.844], [4.966, 1.32, 22.032], [6.718, 1.648, 23.843], [-0.276, 10.568, 20.15], [-0.338, 6.526, 18.73], [1.349, 5.27, 18.157], [8.467, 2.794, 23.418], [3.219, 4.089, 23.792], [3.204, 10.415, 20.207], [1.47, 8.042, 23.422], [1.468, 1.321, 22.032], [-0.283, 1.649, 23.845], [3.22, 6.896, 23.843], [1.575, 2.55, 18.079], [-0.293, 7.999, 20.1], [3.327, 5.154, 19.91], [-0.282, 10.708, 22.321], [3.218, 5.457, 22.316], [8.584, 9.348, 19.638], [6.648, 9.865, 20.02], [5.01, 3.524, 19.732], [3.029, 6.556, 18.285], [6.85, 5.292, 20.166], [1.396, 10.513, 18.154], [8.67, 5.101, 18.173], [4.969, 8.043, 23.418], [1.468, 2.794, 23.42], [-0.283, 9.339, 23.796], [4.791, 9.023, 19.763], [9.717, 3.923, 15.705], [4.009, 5.108, 16.939], [8.468, 1.318, 22.03], [1.358, 9.128, 19.676], [4.966, 9.291, 21.833], [7.776, 4.059, 16.459], [5.23, 7.344, 18.761], [4.969, 6.569, 22.028], [-0.334, 2.739, 19.767], [6.716, 9.34, 23.793], [3.14, 2.597, 20.148], [6.718, 4.091, 23.794], [4.619, 2.288, 18.058], [-0.285, 4.09, 23.791], [-0.282, 5.458, 22.318], [8.469, 8.043, 23.421], [8.469, 6.57, 22.03], [3.009, 7.901, 19.829], [8.317, 3.679, 19.733], [9.447, 2.545, 15.557], [1.888, 3.869, 15.644], [7.055, 6.013, 16.351], [3.615, 10.079, 15.692], [4.978, 6.988, 14.628], [8.024, 9.854, 12.314], [6.36, 11.161, 16.123], [5.967, 4.4, 18.039], [5.724, 3.681, 15.838], [8.331, 7.666, 18.513], [3.82, 9.307, 16.805], [1.031, 9.445, 15.536], [8.357, 2.615, 17.884], [7.017, 9.107, 12.908], [8.147, 2.366, 15.173], [5.132, 4.323, 16.879], [3.898, 1.231, 12.718], [-0.173, 1.603, 16.045]]}, "run_times": ["melt and quench of 2 cells with the learned potential PET-MAD, 64 runs (162 atoms): 3,363 to 5,382 s each on 4 vCPUs (AMD EPYC).", "r²SCAN relaxation, 128 runs (162 atoms): 277 to 1,927 s each on 16 vCPUs (AMD EPYC, Intel Xeon).", "HSE06 single point, 4 runs (162 atoms): 402 to 919 s each on 16 vCPUs (AMD EPYC, Intel Xeon)."]}